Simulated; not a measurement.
{"formula": "CaAg2Ga3", "space_group": "C2/m", "property": "Bader charges", "method": {"name": "r²SCAN, with Bader's analysis of the density", "program": "our DFT code", "known_error": "In our tests on over 100 crystals, our DFT code's and VASP's mean charges of an element differed by 0.01 e in the median, and by about 0.3 e at most, in perchlorates, where our DFT code's match a calculation with all the electrons."}, "notes": ["Sites are numbered by element in the order of the structure's list, and are given only where an element's atoms differ by 0.05 e or more.", "A Bader charge is not an oxidation state: in a salt it's usually smaller, and in an alloy it also counts how the atoms share the space.", "Our own script averages the atoms' charges, and gives any maximum of the density on a bond between two like atoms of a non-metal or metalloid to those atoms.", "Electrons between the atoms, as in an electride, count as an atom's unless the density has a maximum there."], "structure": {"cell": {"a": 16.785, "b": 4.338, "c": 6.8, "beta": 109.81}, "sites": [["Ca", "4i", 0.115, 0, 0.166], ["Ag", "4i", 0.2375, 0, 0.6682], ["Ag", "4i", 0.4807, 0, 0.1908], ["Ga", "4i", 0.0722, 0, 0.6505], ["Ga", "4i", 0.3073, 0, 0.0861], ["Ga", "4i", 0.3616, 0, 0.4991]], "relaxed_in": "r²SCAN", "starting_structure": "a calculated one from the Alexandria database"}, "values": {"mean_charges_e": {"Ca": 1.39, "Ag": -0.53, "Ga": -0.11}, "charges_of_unlike_sites_e": {"Ag1": -0.47, "Ag2": -0.59, "Ga1": -0.04, "Ga2": -0.13, "Ga3": -0.15}, "mean_basin_volumes_Å3": {"Ca": 14.1, "Ag": 22.6, "Ga": 19.1}}, "ground_state": {"method": "r²SCAN", "program": "our DFT code", "energy_above_hull_meV_per_atom": 115, "magnetic_order": "none"}, "run_times": {"this_property": ["Our DFT code, r²SCAN single point with Bader charges (12 atoms, 432 k-points): 18 s on 16 vCPUs (Intel Xeon)."]}}